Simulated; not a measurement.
{"formula": "Ra2PoF2", "space_group": "I4/mmm", "property": "orbital make-up of the electronic states", "method": {"name": "r²SCAN+rVV10, with Löwdin's projections of the states", "program": "our DFT code", "known_error": "In our tests on 61 crystals, our DFT code and VASP agreed within 0.05 eV on a centre and 1 point on a share nine times in ten, but another choice of orbitals often changes a share by 10 to 60% of itself, and typically moves a centre by 0.1 eV, or by 0.3 for an early metal's d and 0.7 for a metal's p."}, "notes": ["Our DFT code projects the states on free atoms' orbitals, made orthogonal by Löwdin's method, and our own script averages over energy, so counts and shares are approximate.", "A shell's centre is the mean energy of the middle 80% of its filled states, over all its element's atoms, and its marks are the means around their 10% and 90% points. Its count includes its share of the bonds, so a formally empty shell has one too.", "What a shell has below the lowest energy that is counted, as in the 2s bands of N, O and F, is left out, so its count can be short.", "Energies are from the valence-band top, and states are counted down to −12 eV. A shell may have gaps between its marks, so its centre is a mean and needn't be a level. Weight in a distant band can pull a mark far out, and the centre too.", "The shares of the highest filled and the lowest empty state are means over any states that are degenerate with them. Those within 0.3 eV can differ, since a flatter band nearby can outweigh that state.", "The empty d shell of Ra is projected on for the shares, and not for the counts.", "The d shell of Ra is wide enough to take in part of the neighbours' states, so its weight in the filled states can be too high.", "These states are calculated without spin–orbit coupling, which would split Po 6p.", "The remaining notes are on the crystal's structure and ground state.", "Nearly all the compounds of Po and Ra from which the hull is built are copies of like elements' compounds, so a missing competing phase is likelier than usual.", "Without spin–orbit coupling, the gap in r²SCAN+rVV10 of a compound of Pb, Bi or Po can be far wider than the real one, as it is in PbTe and Bi₂Te₃.", "With spin–orbit coupling a gap in r²SCAN+rVV10 is usually too narrow, so it needn't be nearer the real one than the gap without."], "caution": "Some of these results are doubtful; see the notes after them.", "values": {"filled_shells": {"Po 6p": {"electrons_per_atom": 5.4, "centre_eV": -0.98, "lower_mark_eV": -1.6, "upper_mark_eV": -0.2}, "F 2p": {"electrons_per_atom": 5.8, "centre_eV": -5.22, "lower_mark_eV": -6.0, "upper_mark_eV": -4.9}}, "shares_within_0.3_eV_of_the_valence_band_top_percent": {"Po 6p": 82, "Ra 6d": 14, "F 2p": 1, "the rest": 3}, "shares_within_0.3_eV_of_the_conduction_band_bottom_percent": {"Ra 6d": 17, "Po 6p": 2, "F 2p": 1, "the rest": 79}, "shares_of_the_highest_filled_state_percent": {"Po 6p": 84, "Ra 6d": 13, "F 2p": 1, "the rest": 2}, "shares_of_the_lowest_empty_state_percent": {"Ra 6d": 1, "the rest": 99}}, "structure": {"cell": {"a": 4.546, "c": 14.313}, "sites": [["Ra", "4e", 0, 0, 0.3552], ["Po", "2a", 0, 0, 0], ["F", "4d", 0, 0.5, 0.25]], "relaxed_in": "r²SCAN+rVV10", "starting_structure": "a guess, made by putting other elements into another crystal's structure, with its cell estimated from like compounds, by learned potentials and a fit to DFT's volumes"}, "ground_state": {"method": "r²SCAN+rVV10", "program": "our DFT code", "energy_above_hull_meV_per_atom": 0, "magnetic_order": "none"}, "notes_on_the_results": {"notes": ["The rest of the states lies in shells that aren't named, such as most elements' outer s, or in no orbital, as between the atoms. At the conduction-band bottom it is so large that the named shells are a poor description. Most metals' empty p shells aren't projected on, so their neighbours' counts and shares take in part of that weight."]}, "run_times": {"this_property": ["Our DFT code, r²SCAN+rVV10 single point with density of states, 2 runs (5 atoms, 6×6×6 k-mesh, 13×13×13 k-mesh for the density of states): 11 to 14 s each on 16 vCPUs.", "Of these, the runs added for the analysis of the shells (methods run: r²SCAN+rVV10) used 2.9 vCPU-minutes.", "Of these, the runs added for the analysis of the band edges (methods run: r²SCAN+rVV10) used 3.7 vCPU-minutes.", "A calculation may also rest on runs that weren't added for it."]}}